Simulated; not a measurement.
{"subject": "Diffusion of one N adatom on bare monoclinic HfO₂(-111)", "series": ["Adatoms on bare monoclinic HfO₂(-111), in which the adatom changes", "N adatoms on bare faces of compounds and semiconductors, in which the substrate changes"], "substrate": "The cell has Hf₃₆O₇₂ and one adatom, in 11.87 × 12.09 Å at 114°, and is 24.3 Å high. The slab was cut from the bulk crystal, with 3 trilayers, of which the lowest is held. Its back is bare. Its lattice constants are r²SCAN+rVV10's. The clean slab was relaxed in each semilocal method, also from one random shake, which found nothing lower by over 0.02 eV.", "method": {"r²SCAN+rVV10": "Plane-wave PAW in the DFT code, with a cutoff of 570 eV (the middle of a smooth one), 2 × 2 k-points centred on Γ, Gaussian smearing of 0.01 eV extrapolated to zero, and a dipole correction. Spin is collinear, with a free moment. Each site and saddle is converged to 0.03 eV/Å on DFT's own forces, and each saddle's DFT curvature along its path is negative or nearly zero, unless a doubt says otherwise. Forces had an SCF tolerance of 1e-6 eV an atom, which is looser than the default. Each energy had the default, and the program's search for lower electronic states.", "rev-vdW-DF2": "Converged in the same way in the same cell, with a cutoff of 510 eV. Its points began at r²SCAN+rVV10's, and it had no search of its own for other sites or paths.", "PBEsol": "Converged in the same way in the same cell, with a cutoff of 510 eV. Its points began at r²SCAN+rVV10's, and it had no search of its own for other sites or paths.", "HSE06+D3(BJ)": "Single points on r²SCAN+rVV10's structures, at 510 eV, with the search for lower electronic states. D3 has its published weights, under which its coefficients can jump along a path, so the barriers are HSE06's without it. Only each route's highest saddle was repeated.", "search": "The learned potential PET-MAD-S v1.6.0 and then PET-OMat-S v1.0.0, corrected to this case's 339 r²SCAN+rVV10 points, proposed the structures. From 31 unlike places it found 38 sites and traced 79 paths between sites. Exchange with the surface's atoms isn't covered. Every energy here is DFT's, but which sites a saddle joins, and the stability of each point in other directions, rest on that corrected potential. Routes that stop at a minimum beneath the surface weren't sought.", "left_out": "The energies have no zero-point or thermal part, and no spin–orbit coupling. The cell is neutral, and the surface has no defects but those named."}, "known_errors": ["Against 87 measured barriers on flat faces, mostly of metals, r²SCAN+rVV10's median error is 26% (0.08 eV), more often too high than too low, which misses our mark of 20%. Between cases that share an adatom or a substrate and differ by over 0.1 eV, it has the right order in 169 of 186 pairs, with a mean error of 47% of the mean difference. The measurements have errors too, and those of different laboratories sometimes differ severalfold. Only 9 of them aren't on metals (Ge(001), Si(001), TiO2(110), graphene), and there the median error is 31% (0.09 eV), or 26% in PBEsol.", "Against 26 measured adsorption energies of metal atoms, nearly all on metals, r²SCAN+rVV10's median error is 26% (0.53 eV; always guessing the measured median gives 15%), and it binds too strongly in 21. That misses our mark of 10%.", "A harder search from other starts, begun on another potential, was made for 19 random cases of this sort (4 slower ones, on the less symmetric faces above all, had not ended, and may do worse). It changed 1 of 18 barriers by over 0.03 eV (+0.12 eV), and 3 more had a value in only one of the searches. Rearranged structures are only met by chance, and it met one over 0.1 eV below the usual search's lowest in 4 of those cases. In one its lowest site was 0.1 eV (3%) lower.", "Thicker or wider slabs of this sort weren't tried with an adatom."], "meanings": "An adsorption energy is from the clean slab and the free atom, and is negative where the atom binds. A barrier for hopping is the highest saddle on the lowest route that was found from the adatom's lowest site to a copy of it, less that site's energy. A structure counts as rearranged, and not as a site, if an atom of the slab has left its place, or if the adatom lies over 2 Å below where it would touch the slab from above (by covalent radii).", "doubts": ["Some of these results are doubtful; see the notes after them."], "energies_eV": {"adsorption energy": {"r²SCAN+rVV10": -1.958, "rev-vdW-DF2": -2.318, "PBEsol": -2.765, "HSE06+D3(BJ)": -2.049}}, "not_found": ["r²SCAN+rVV10 has no barrier for hopping in the easiest direction, as it didn't converge on a saddle at the top of the path.", "r²SCAN+rVV10 has no barrier for hopping in any other direction, as it didn't converge on a saddle at the top of the path."], "agreement_between_methods": ["The adsorption energy spans 0.807 eV among these 4 methods, or 36% of their mean size.", "They agree on the sign of each energy that more than one of them gives."], "sites_and_saddles_in_r²SCAN+rVV10": {"lowest site": {"nearest_neighbours_A": "1 O at 1.31, 1 Hf at 2.07, 1 Hf at 2.21", "height_over_the_clean_slab's_outermost_atom_A": 0.19, "most_displaced_atom_of_the_slab": "O, by 1.36 Å, with its neighbours 1 N at 1.31, 1 Hf at 2.10 Å", "adatom's_Bader_charge_e": -0.56, "adatom's_Hirshfeld_moment_muB": 0.51, "cell's_moment_muB": 1.0, "highest_filled_and_lowest_empty_level_at_the_sampled_k_points_from_the_vacuum_eV": {"r²SCAN+rVV10": [-5.52, -3.75], "HSE06+D3(BJ)": [-6.1, -3.18]}, "atoms_around_the_adatom_A": "N 0.00 0.00 0.00; O -0.88 0.51 0.82; Hf 0.97 -0.81 -1.64; Hf -1.69 0.93 -1.08; O -0.68 0.08 -2.66; O -0.23 -2.45 -1.27; O -0.35 2.54 -1.19; O 2.86 -0.90 -0.67; O -2.83 -1.00 -0.78; O 1.98 1.10 -2.14; Hf 1.56 3.10 -1.64; Hf -2.25 -3.03 -1.35; O -2.78 2.82 -0.65; O 2.09 -2.66 -2.34"}, "other site 1": {"energy_over_the_lowest_site_eV": 0.031, "nearest_neighbours_A": "1 O at 1.33, 1 Hf at 2.20, 1 Hf at 2.27", "height_over_the_clean_slab's_outermost_atom_A": -0.16, "most_displaced_atom_of_the_slab": "O, by 1.15 Å, with its neighbours 1 N at 1.33, 1 Hf at 2.07 Å", "adatom's_Bader_charge_e": -0.59, "adatom's_Hirshfeld_moment_muB": 0.55, "cell's_moment_muB": 1.0, "highest_filled_and_lowest_empty_level_at_the_sampled_k_points_from_the_vacuum_eV": {"r²SCAN+rVV10": [-5.64, -4.38]}, "atoms_around_the_adatom_A": "N 0.00 0.00 0.00; O 0.47 -1.17 0.44; Hf -1.79 0.04 -1.29; Hf 1.43 1.59 -0.74; O -0.45 1.55 -1.98; O -1.14 -1.95 -1.69; Hf 0.86 -2.66 -0.95; O 2.91 0.61 0.14; O 2.31 0.74 -2.33; O 0.27 3.41 -0.32; O -2.87 1.81 -1.11; O 2.83 -1.94 -1.05; O -3.63 -0.50 -0.70; O -2.06 -0.12 -3.35; Hf -1.58 3.45 -1.30; O 0.37 -0.35 -4.03; Hf 3.96 -0.23 -1.28; O -0.40 -4.15 -0.29"}, "other site 2": {"energy_over_the_lowest_site_eV": 0.543, "nearest_neighbours_A": "1 O at 1.43, 1 Hf at 2.20, 1 Hf at 2.35", "height_over_the_clean_slab's_outermost_atom_A": 0.05, "most_displaced_atom_of_the_slab": "O, by 0.36 Å", "adatom's_Bader_charge_e": -0.46, "adatom's_Hirshfeld_moment_muB": 0.69, "cell's_moment_muB": 1.0, "highest_filled_and_lowest_empty_level_at_the_sampled_k_points_from_the_vacuum_eV": {"r²SCAN+rVV10": [-6.45, -4.11]}, "atoms_around_the_adatom_A": "N 0.00 0.00 0.00; O -0.36 -0.64 -1.23; Hf 1.65 -0.02 -1.46; Hf -1.62 1.22 -1.19; O 0.38 1.78 -1.54; O -2.75 -0.43 -0.55; O -0.16 -3.08 -0.05; Hf -1.76 -2.37 -0.94; O 1.98 -2.03 -1.97; O 3.50 -0.46 -0.60; O -1.60 0.80 -3.19; O 1.17 -0.14 -3.57; O 2.82 1.52 -2.20; O -2.19 3.24 -0.62; O -0.77 -3.04 -2.53; Hf 1.61 3.42 -1.52"}, "other site 3": {"energy_over_the_lowest_site_eV": 0.77, "nearest_neighbours_A": "1 O at 1.42, 1 Hf at 2.14", "height_over_the_clean_slab's_outermost_atom_A": 0.67, "most_displaced_atom_of_the_slab": "O, by 0.24 Å", "adatom's_Bader_charge_e": -0.36, "adatom's_Hirshfeld_moment_muB": 0.76, "cell's_moment_muB": 1.0, "highest_filled_and_lowest_empty_level_at_the_sampled_k_points_from_the_vacuum_eV": {"r²SCAN+rVV10": [-5.61, -3.73]}, "atoms_around_the_adatom_A": "N 0.00 0.00 0.00; O -0.47 -0.92 -0.97; Hf 0.87 0.88 -1.74; O 2.02 -0.97 -1.62; O -1.19 1.22 -2.55; O 0.26 2.92 -1.24; Hf -2.29 -0.64 -2.15; Hf 0.84 -2.71 -1.57; O -3.33 0.15 -0.69; O 2.86 1.37 -1.82; O -1.06 -2.51 -2.81; O 0.85 0.39 -3.81"}}, "clean_surface": {"band_edges_on_a_Γ_centred_2x2_mesh_from_the_vacuum_eV": {"r²SCAN+rVV10": [-6.84, -2.36], "HSE06+D3(BJ)": [-7.53, -1.91]}, "the_same_at_the_k_points_of_the_adatom's_runs,_which_can_miss_the_edges": {"r²SCAN+rVV10": [-6.84, -2.36], "HSE06+D3(BJ)": [-7.53, -1.91]}}, "free_atom": {"moment_muB": {"r²SCAN+rVV10": 3.0, "rev-vdW-DF2": 3.0, "PBEsol": 3.0, "HSE06+D3(BJ)": 3.0}}, "notes_on_the_results": {"doubts": ["The search in r²SCAN+rVV10 stopped at its limit of paths or time, with rival routes untraced, so a barrier may be too high."]}, "run_times": ["r²SCAN+rVV10 relaxation of a clean slab (108 atoms): 314 s on 16 vCPUs (AMD EPYC).", "search for sites and paths on the learned potential PET-MAD-S v1.6.0 (109 atoms): 4,486 s on 16 vCPUs (AMD EPYC).", "r²SCAN+rVV10 single points that steer the search in the DFT code, 30 runs (109 atoms): 347 to 1,455 s each on 16 vCPUs (AMD EPYC, AMD EPYC 9755, Intel Xeon, Intel Xeon 6975P-C).", "search for sites and paths on the learned potential PET-MAD-S v1.6.0, corrected to the DFT points so far, 4 runs (109 atoms): 13,904 to 17,180 s each on 16 vCPUs (AMD EPYC).", "r²SCAN+rVV10 points that settle a minimum, and its search for lower states, in the DFT code, 2 runs (109 atoms): 1,154 to 1,421 s each on 16 vCPUs (AMD EPYC, Intel Xeon).", "r²SCAN+rVV10 points that settle a saddle, and its search for lower states, in the DFT code, 7 runs (109 atoms): 461 to 7,194 s each on 16 vCPUs (AMD EPYC, Intel Xeon).", "r²SCAN+rVV10 single points that steer the search in the DFT code, 32 runs (109 atoms): 16 to 36 s each on one H100.", "r²SCAN+rVV10 points that settle a minimum, and its search for lower states, in the DFT code, 2 runs (109 atoms): 79 to 113 s each on one H100.", "r²SCAN+rVV10 points that settle a saddle, and its search for lower states, in the DFT code, 27 runs (109 atoms): 51 to 384 s each on one H100.", "search for sites and paths on the learned potential PET-OMat-S v1.0.0, corrected to the DFT points so far, 8 runs (109 atoms): 5,823 to 17,460 s each on 16 vCPUs (AMD EPYC).", "r²SCAN+rVV10 single point of a clean slab, with the search for lower states, in the DFT code (108 atoms): 227 s on 16 vCPUs (AMD EPYC).", "r²SCAN+rVV10 states of a free atom in the DFT code (1 atoms): 46 s on 8 vCPUs (AMD EPYC).", "r²SCAN+rVV10 single point of a clean slab, for its band edges, in the DFT code (108 atoms): 9 s on one H200.", "rev-vdW-DF2 relaxation of a clean slab, 2 runs (108 atoms): 100 to 185 s each on 16 vCPUs (AMD EPYC, Intel Xeon 6975P-C).", "rev-vdW-DF2 single point of a clean slab, with the search for lower states, in the DFT code (108 atoms): 292 s on 16 vCPUs (Intel Xeon).", "rev-vdW-DF2 states of a free atom in the DFT code (1 atoms): 34 s on 8 vCPUs (AMD EPYC).", "rev-vdW-DF2 points that settle a minimum, and its search for lower states, in the DFT code (109 atoms): 43 s on one H100.", "PBEsol relaxation of a clean slab, 2 runs (108 atoms): 100 to 491 s each on 16 vCPUs (Intel Xeon, Intel Xeon 6975P-C).", "PBEsol single point of a clean slab, with the search for lower states, in the DFT code (108 atoms): 836 s on 16 vCPUs (Intel Xeon).", "PBEsol states of a free atom in the DFT code (1 atoms): 15 s on 8 vCPUs (AMD EPYC).", "PBEsol points that settle a minimum, and its search for lower states, in the DFT code (109 atoms): 40 s on one H100.", "HSE06+D3(BJ) single point of a clean slab, with the search for lower states, in the DFT code (108 atoms): 1,748 s on 32 vCPUs (AMD EPYC).", "HSE06+D3(BJ) states of a free atom in the DFT code (1 atoms): 25 s on 8 vCPUs (AMD EPYC).", "HSE06+D3(BJ) single point of a clean slab, for its band edges, in the DFT code (108 atoms): 179 s on 32 vCPUs (AMD EPYC).", "HSE06+D3(BJ) single points, with the search for lower states, in the DFT code (109 atoms): 93 s on one H100."]}